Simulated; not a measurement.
{"formula": "Ca2YAu2", "space_group": "P4/mbm", "property": "orbital make-up of the electronic states", "method": {"name": "r²SCAN, with Löwdin's projections of the states", "program": "our DFT code", "known_error": "In our tests on 61 crystals, our DFT code and VASP agreed within 0.05 eV on a centre and 1 point on a share nine times in ten, but another choice of orbitals often changes a share by 10 to 60% of itself, and typically moves a centre by 0.1 eV, or by 0.3 for an early metal's d and 0.7 for a metal's p."}, "notes": ["Our DFT code projects the states on free atoms' orbitals, made orthogonal by Löwdin's method, and our own script averages over energy, so counts and shares are approximate.", "A shell's centre is the mean energy of the middle 80% of its filled states, over all its element's atoms, and its marks are the means around their 10% and 90% points. Its count includes its share of the bonds, so a formally empty shell has one too.", "Energies are from the Fermi level, and states are counted down to −12 eV, or −17 for Y 4d. A shell may have gaps between its marks, so its centre is a mean and needn't be a level. Weight in a distant band can pull a mark far out, and the centre too.", "Densities of states are of both spins, and are converged to about 5%, except beside narrow peaks and in dips. Those at the Fermi level are averaged over about 0.1 eV, so beside a steep edge they take in its tail.", "The rest of the states lies in shells that aren't named, such as most elements' outer s, or in no orbital, as between the atoms. Most metals' empty p shells aren't projected on, so their neighbours' counts and shares take in part of that weight.", "The empty d shell of Ca is projected on for the shares, and not for the counts.", "The d shells of Ca and Y are wide enough to take in part of the neighbours' states, so their weight in the filled states and at the Fermi level can be too high.", "These states are calculated without spin–orbit coupling, which would split Au 5d."], "values": {"filled_shells": {"Y 4d": {"electrons_per_atom": 2.3, "centre_eV": -1.67, "lower_mark_eV": -5.1, "upper_mark_eV": -0.2}, "Au 5d": {"electrons_per_atom": 9.7, "centre_eV": -4.93, "lower_mark_eV": -5.4, "upper_mark_eV": -4.3}}, "states_at_the_fermi_level_per_eV_per_atom": 0.57, "mean_states_per_eV_per_atom_in_ranges_from_the_fermi_level": {"−1.5 to 0 eV": 0.49, "−0.3 to 0 eV": 0.61, "0 to 0.3 eV": 0.51, "0 to 1.5 eV": 0.94}, "shares_at_the_fermi_level_percent": {"Y 4d": 38, "Ca 3d": 24, "Au 5d": 3, "the rest": 35}, "states_at_the_fermi_level_per_eV_per_atom_of_its_element": {"Ca 3d": 0.35, "Y 4d": 1.08, "Au 5d": 0.044}}, "structure": {"cell": {"a": 7.76, "c": 4.39}, "sites": [["Ca", "4g", 0.1639, 0.6639, 0], ["Y", "2b", 0, 0, 0.5], ["Au", "4h", 0.3654, 0.8654, 0.5]], "relaxed_in": "r²SCAN", "starting_structure": "a calculated one from the Alexandria database"}, "ground_state": {"method": "r²SCAN", "program": "our DFT code", "energy_above_hull_meV_per_atom": 50, "magnetic_order": "none"}, "notes_on_the_results": {"notes": ["Within 1.5 eV of the Fermi level the density of states, per eV and atom and averaged over about 0.1 eV, is highest (1.50) at +0.80 eV. It stays above half of that from +0.43 to +1.43 eV. Within 1.5 eV of the Fermi level it is lowest (0.19) at −1.05 eV."]}, "run_times": {"this_property": ["Our DFT code, r²SCAN single point with density of states, 2 runs (10 atoms, 200 k-points, 1,215-point k-mesh for the density of states): 19 to 22 s each on 16 vCPUs (AMD EPYC).", "Of these, the runs added for the analysis of the shells (methods run: r²SCAN) used 5.1 vCPU-minutes.", "Of these, the runs added for the analysis of the Fermi level (methods run: r²SCAN) used 5.9 vCPU-minutes.", "A calculation may also rest on runs that weren't added for it."]}}